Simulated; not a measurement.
{"formula": "ZrNbIr6", "space_group": "P4/mmm", "property": "relaxed structure and formation energy", "method": {"name": "r²SCAN", "program": "dft", "known_error": "On alloys and other crystals with few anions or none in our tests, it missed measured formation enthalpies by 0.05 eV per atom and volumes by 1.5% on average. Its competing phases and elements may have used any of our builds. Put on one zero, their energies agreed within 0.13 meV per atom in nine of ten, but about one magnetic run in fifty ended in another state."}, "notes": ["A learned potential took the relaxation's first steps, and DFT finished it. No distortion of lower symmetry was looked for, except any that an order of spins or orbitals brings, so the crystal may be unstable against one.", "The values with spin–orbit coupling rest on a further run, with no atom moved. All the others leave it out.", "The hull is built from a list of measured and predicted phases of these elements, in the same method. Most of those were relaxed by a learned potential and then loosely by DFT, which in a few left the potential's cell as it was.", "In our tests the cohesive energies of 22 transition metals missed by 0.4 eV per atom on average, and a compound carries its elements' errors in proportion.", "The states at the Fermi level are averaged over about 0.1 eV.", "A label such as Ir1 counts that element's sites, in the structure's order.", "The formation energy is relative to ω-Zr (lower in r²SCAN than its usual form), bcc Nb and fcc Ir."], "values": {"formation_energy_eV_per_atom": -0.754, "energy_above_hull_meV_per_atom": 0, "cohesive_energy_eV_per_atom": 7.61, "band_gap_eV": 0.0, "states_at_fermi_level_per_eV_per_atom": 0.47, "unenhanced_sommerfeld_coefficient_mJ_per_K2_per_mol_of_atoms": 1.12, "density_g_per_cm3": 18.34, "volume_Å3_per_atom": 15.14, "magnetic_order": "none", "formation_energy_with_spin_orbit_eV_per_atom": -0.745, "band_gap_with_spin_orbit_eV": 0.0, "states_at_fermi_level_with_spin_orbit_per_eV_per_atom": 0.47, "dimensions_of_bonding": 3, "is_polar": false, "nearest_neighbours_Å": {"Ir–Ir": 2.74, "Nb–Ir": 2.74, "Zr–Ir": 2.78}, "neighbours": {"Zr": "12 Ir (4 at 2.78 and 8 at 2.81 Å) [cuboctahedron]", "Nb": "12 Ir (8 at 2.74 and 4 at 2.78 Å) [cuboctahedron]", "Ir1": "4 Zr at 2.78 Å and 8 Ir at 2.81 Å [cuboctahedron]", "Ir2": "8 Ir at 2.74 Å and 4 Nb at 2.78 Å [cuboctahedron]", "Ir3": "2 Nb at 2.74 Å, 8 Ir (2 at 2.74, 4 at 2.78 and 2 at 2.81 Å) and 2 Zr at 2.81 Å [cuboctahedron]"}, "shortest_distances_of_other_pairs_Å": {"Zr–Zr": 3.93, "Nb–Nb": 3.93, "Zr–Nb": 3.93}, "lowest_mixture_of_other_formulas": [{"formula": "Zr2NbIr9", "space_group": "P4/mmm", "share_of_atoms": 0.75, "formation_energy_eV_per_atom": -0.771, "structure_is_from": "Alexandria"}, {"formula": "NbIr3", "space_group": "P6_3/mmc", "share_of_atoms": 0.25, "formation_energy_eV_per_atom": -0.687, "structure_is_by_analogy": true}], "energy_above_that_mixture_meV_per_atom": -4}, "structure": {"cell": {"a": 3.927, "c": 7.856}, "sites": [["Zr", "1a", 0, 0, 0], ["Nb", "1b", 0, 0, 0.5], ["Ir", "1c", 0.5, 0.5, 0], ["Ir", "1d", 0.5, 0.5, 0.5], ["Ir", "4i", 0, 0.5, 0.2567]], "relaxed_in": "r²SCAN", "before_relaxation": {"source": "a calculated one from the Alexandria database", "space_group": "P4/mmm", "cell": {"a": 3.954, "c": 7.915}, "sites": [["Zr", "1a", 0, 0, 0], ["Nb", "1b", 0, 0, 0.5], ["Ir", "1c", 0.5, 0.5, 0], ["Ir", "1d", 0.5, 0.5, 0.5], ["Ir", "4i", 0, 0.5, 0.2565]]}}, "notes_on_the_results": {"notes": ["The NbIr₃ in the mixture lies 9 meV per atom below a measured form, which is in space group Pm-3m (COD 1538111).", "No lower state came from starting with parallel spins."]}, "run_times": {"relaxation_and_ground_state": ["The learned potential PET-MAD, first guess at the structure, which DFT may not use (8 atoms): 16 s on 4 vCPUs (AMD EPYC).", "r²SCAN single point, 5 runs (8 atoms): from 5 s (294 k-points, light settings) to 9 s (810 k-points) on 4 vCPUs, summing to 39 s.", "r²SCAN relaxation (8 atoms, 294 k-points, 5 steps): 19 s on 4 vCPUs (Intel Xeon).", "r²SCAN single point with band energies (8 atoms, 384 k-points, bands at 186 k-points): 11 s on 4 vCPUs (AMD EPYC).", "r²SCAN single point with density of states (8 atoms, 144 k-points, 1,152-point k-mesh for the density of states): 9 s on 4 vCPUs (AMD EPYC).", "r²SCAN+SOC single point with density of states (8 atoms, 144 k-points, 1,152-point k-mesh for the density of states): 15 s on 16 vCPUs (Intel Xeon).", "Together these used 10 vCPU-minutes."]}}